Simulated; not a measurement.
{"formula": "La2SnBi6", "space_group": "C2/m", "property": "orbital make-up of the electronic states", "method": {"name": "r²SCAN+rVV10, with Löwdin's projections of the states", "program": "our DFT code", "known_error": "In our tests on 61 crystals, our DFT code and VASP agreed within 0.05 eV on a centre and 1 point on a share nine times in ten, but another choice of orbitals often changes a share by 10 to 60% of itself, and typically moves a centre by 0.1 eV, or by 0.3 for an early metal's d and 0.7 for a metal's p."}, "notes": ["Our DFT code projects the states on free atoms' orbitals, made orthogonal by Löwdin's method, and our own script averages over energy, so counts and shares are approximate.", "A shell's centre is the mean energy of the middle 80% of its filled states, over all its element's atoms, and its marks are the means around their 10% and 90% points. Its count includes its share of the bonds, so a formally empty shell has one too.", "Energies are from the Fermi level, and states are counted down to −12 eV, or −17 for La 5d, Sn 5s, Sn 5p, Bi 6s and Bi 6p. A shell may have gaps between its marks, so its centre is a mean and needn't be a level. Weight in a distant band can pull a mark far out, and the centre too.", "Densities of states are of both spins, and are converged to about 5%, except beside narrow peaks and in dips. Those at the Fermi level are averaged over about 0.1 eV, so beside a steep edge they take in its tail.", "The rest of the states lies in shells that aren't named, such as most elements' outer s, or in no orbital, as between the atoms. Most metals' empty p shells aren't projected on, so their neighbours' counts and shares take in part of that weight.", "The d shell of La is wide enough to take in part of the neighbours' states, so its weight in the filled states and at the Fermi level can be too high.", "The f shell of La is empty in the free atom, so its count is mixed in from other states, and its weight in the filled states and at the Fermi level depends much on the projection.", "These states are calculated without spin–orbit coupling, which would split Bi 6p and Sn 5p."], "values": {"filled_shells": {"La 5d": {"electrons_per_atom": 2.3, "centre_eV": -2.24, "lower_mark_eV": null, "upper_mark_eV": -0.5}, "La 4f": {"electrons_per_atom": 0.2, "centre_eV": -1.23, "lower_mark_eV": -4.8, "upper_mark_eV": -0.1}, "Sn 5s": {"electrons_per_atom": 1.6, "centre_eV": -7.02, "lower_mark_eV": -7.8, "upper_mark_eV": -2.7}, "Sn 5p": {"electrons_per_atom": 2.3, "centre_eV": -2.51, "lower_mark_eV": -6.4, "upper_mark_eV": -0.8}, "Bi 6s": {"electrons_per_atom": 1.8, "centre_eV": -10.71, "lower_mark_eV": -12.2, "upper_mark_eV": -6.6}, "Bi 6p": {"electrons_per_atom": 3.2, "centre_eV": -2.4, "lower_mark_eV": -5.5, "upper_mark_eV": -0.7}}, "states_at_the_fermi_level_per_eV_per_atom": 0.48, "mean_states_per_eV_per_atom_in_ranges_from_the_fermi_level": {"−1.5 to 0 eV": 0.64, "−0.3 to 0 eV": 0.43, "0 to 0.3 eV": 0.46, "0 to 1.5 eV": 0.59}, "shares_at_the_fermi_level_percent": {"Bi 6p": 55, "La 5d": 22, "Sn 5p": 10, "La 4f": 6, "Bi 6s": 3, "Sn 5s": 1, "the rest": 3}, "states_at_the_fermi_level_per_eV_per_atom_of_its_element": {"La 5d": 0.46, "La 4f": 0.14, "Sn 5s": 0.057, "Sn 5p": 0.41, "Bi 6s": 0.024, "Bi 6p": 0.39}}, "structure": {"cell": {"a": 17.052, "b": 4.568, "c": 8.375, "beta": 118.27}, "sites": [["La", "4i", 0.4406, 0, 0.6751], ["Sn", "2a", 0, 0, 0], ["Bi", "4i", 0.0919, 0, 0.6599], ["Bi", "4i", 0.2147, 0, 0.3251], ["Bi", "4i", 0.338, 0, 0.9632]], "relaxed_in": "r²SCAN+rVV10", "starting_structure": "a calculated one from the Alexandria database"}, "ground_state": {"method": "r²SCAN+rVV10", "program": "our DFT code", "energy_above_hull_meV_per_atom": 81, "magnetic_order": "none"}, "notes_on_the_results": {"notes": ["Part of La 5d lies far down, among the s bands, which pull its lower mark down to −8.4 eV, so that isn't given as a value.", "Within 1.5 eV of the Fermi level the density of states, per eV and atom and averaged over about 0.1 eV, is highest (0.85) at −1.10 eV. Within 1.5 eV of the Fermi level it is lowest (0.35) at −0.30 eV."]}, "run_times": {"this_property": ["Our DFT code, r²SCAN+rVV10 single point with density of states (9 atoms, 320 k-points, 2,025-point k-mesh for the density of states): 78 s on 16 vCPUs (AMD EPYC)."]}}